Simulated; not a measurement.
{"formula": "MgVCl4", "space_group": "P2/m", "property": "magnetic ordering temperature, exchange couplings and magnons", "method": {"name": "r²SCAN+U+rVV10 (U = 1 eV on V) fit to collinear orders' energies, with a classical Monte Carlo", "program": "The DFT code and UppASD 6.0.2", "known_error": "On oxides and fluorides with a U it was mostly too low, and came within a quarter of the measured ordering temperature for 7 of 9 in our first test but only 1 of 11 in a second, where it gave 0.1 to 2 times the measured one, and it was far too high for a ferromagnetic iodide."}, "notes": ["The couplings are from the energies of collinear orders, with the relaxed crystal held. 18 runs were made, in cells of up to 24 atoms. The k-meshes have 16 to 36 points.", "The magnons are from linear spin-wave theory without anisotropy.", "The Curie–Weiss temperature is much rougher than an ordering temperature, and can have the wrong sign where couplings compete.", "A coupling's neighbours are the number of such pairs that an atom of its first site has, on average.", "With the same couplings, quantum spins S would have mean-field and Curie–Weiss temperatures (S + 1)/S times as large as these classical ones.", "With a U the couplings and magnons may still be too strong. Classical spins order too low, which can hide that in the temperature.", "The remaining notes are on the crystal's structure and ground state.", "In our tests on five chlorides and bromides, the gap in r²SCAN with a U was up to 1.5 eV too narrow.", "r²SCAN+U+rVV10 can choose the wrong magnetic order, or give one to a crystal that really has none."], "caution": "Some of these results are doubtful; see the notes after them.", "values": {"neel_temperature_K": 18, "mean_field_temperature_K": 69, "curie_weiss_temperature_K": -73, "model_keeps_the_order": true, "magnon_bandwidth_meV": 12, "fastest_magnon_speed_km_per_s": 6.5, "slowest_magnon_speed_km_per_s": 1.0, "mean_spins_with_what_they_induce_μB": {"V": 3.0}, "chief_couplings": [{"pair": "V–V", "distance_Å": 3.6, "neighbours": 2, "spins": "opposed", "J_meV": -8.8}, {"pair": "V–V", "distance_Å": 5.81, "neighbours": 2, "spins": "opposed", "J_meV": -0.03}, {"pair": "V–V", "distance_Å": 6.27, "neighbours": 2, "spins": "parallel", "J_meV": -0.15}, {"pair": "V–V", "distance_Å": 6.83, "neighbours": 4, "spins": "parallel", "J_meV": 0.03}, {"pair": "V–V", "distance_Å": 7.19, "neighbours": 2, "spins": "parallel", "J_meV": -0.16}, {"pair": "V–V", "distance_Å": 7.23, "neighbours": 4, "spins": "opposed", "J_meV": -0.21}]}, "structure": {"cell": {"a": 6.268, "b": 3.596, "c": 5.807, "beta": 89.79}, "sites": [["Mg", "1a", 0, 0, 0], ["V", "1e", 0.5, 0.5, 0], ["Cl", "2m", 0.3331, 0, 0.7626], ["Cl", "2n", 0.1667, 0.5, 0.2364]], "relaxed_in": "r²SCAN+U+rVV10 (U = 1 eV on V)", "starting_structure": "a calculated one from the Alexandria database"}, "ground_state": {"method": "r²SCAN+U+rVV10", "program": "dft", "energy_above_hull_meV_per_atom": 0, "magnetic_order": "antiferromagnetic"}, "notes_on_the_results": {"notes": ["They are fitted to E = −Σ J e·e over pairs of unit vectors, so a positive J favours parallel spins. There are 6 couplings, out to 7.2 Å, which take in those of longer bonds. The fit misses the energies by 0.01 meV per spin, where those energies span 19 meV per spin.", "All of one atom's couplings add up to: V +17.9 meV. In such a sum each counts as positive where it favours this order. In the model, parallel spins lie 18 meV per spin above this order, with the structure held.", "In the model this order is stable against every small turn, so no spiral, canting or other order lies lower.", "In one direction its order has next to no stiffness, since its layers or chains are hardly coupled or since couplings cancel, and a lone layer or chain of such spins never quite orders. So the Monte Carlo's figure is only an estimate: the temperature at which the order spreads across the finite sample that was simulated, or across one of its layers. Whether and where the real crystal orders would depend on its anisotropy and on quantum fluctuations, which are left out."]}, "run_times": {"this_property": ["r²SCAN+U+rVV10 single point, 14 runs (12 atoms, spin-polarised): from 13 s to 19 s (both of those: 32 k-points) on 4 vCPUs (Intel Xeon), summing to 3.7 min.", "r²SCAN+U+rVV10 single point, 4 runs (24 atoms, 16 k-points, spin-polarised): 4 to 17 s each on 16 vCPUs, summing to 47 s.", "UppASD, classical Heisenberg Monte Carlo temperature scan with the model's ground state and spin waves (2 spins and 16 couplings per cell, supercells of some thousands of spins): 17 s on 16 vCPUs (AMD EPYC).", "Together these used 32 vCPU-minutes."]}}